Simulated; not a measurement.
{"formula": "Rb2S2", "space_group": "P-62m", "property": "point defect", "of": {"defect": "F on S's site", "site_is_one_of": [["S", "2e", 0, 0, 0.3228], ["S", "4h", "1/3", "2/3", 0.1786]]}, "method": {"name": "r²SCAN+rVV10 supercell at one k-point, searched from several starting structures in PBEsol, corrected for its size, and set against HSE06's band edges", "program": "VASP 6.6.1, with our DFT code for the band edges and the permittivity, and pydefect 0.10.1 for the correction"}, "notes": ["Charges from +1 to −1 were calculated, in a supercell of 48 atoms whose images lie 10.7 Å apart. There, at one mean-value k-point, away from Γ, VASP relaxed eleven defect structures with PBEsol, and then, with r²SCAN+rVV10, the best at each charge that the defect held. A relaxation stops, often at its first step in the second functional, once it is predicted to gain under 4 meV more in the first or 8 meV in the second, and that gain is counted. One that runs out of steps may have up to 50 meV left. The size correction (after Kumagai and Oba) uses a static permittivity of 4.7 to 6.4 by axis.", "Only the nearest neighbours are listed, so longer bonds may be left out.", "The remaining notes are on the crystal's structure and ground state.", "The gap in r²SCAN+rVV10 is typically 20 to 30% too narrow, by our tests."], "caution": "Some of these results are doubtful; see the notes after them.", "values": {"stable_charges": null, "transition_levels": null, "formation_energy_with_fermi_level_at_valence_band_top_eV": null, "formation_energy_with_fermi_level_in_mid_gap_eV": null}, "structure": {"cell": {"a": 8.855, "c": 5.981}, "sites": [["Rb", "3f", 0.3054, 0, 0], ["Rb", "3g", 0.6408, 0, 0.5], ["S", "2e", 0, 0, 0.3228], ["S", "4h", "1/3", "2/3", 0.1786]], "relaxed_in": "r²SCAN+rVV10", "starting_structure": "a calculated one from the Materials Project"}, "ground_state": {"method": "r²SCAN+rVV10", "program": "our DFT code", "energy_above_hull_meV_per_atom": 0, "magnetic_order": "none"}, "notes_on_the_results": {"notes": ["The band edges are HSE06's, by our DFT code, 2.7 eV apart. Aligned by the mean electrostatic potential, HSE06's valence-band top lies 0.43 eV below r²SCAN+rVV10's, and its conduction-band bottom 0.40 eV above r²SCAN+rVV10's, whose gap is 1.85 eV with the supercell's settings. Unless it is said below, a deep level stays put while those edges move, so its depth changes by that edge's shift.", "The defect's levels aren't settled, since at a charge of 0 a run didn't finish or didn't settle.", "The study goes on without counting those runs of the defect, so none of the numbers below is settled. As the Fermi level rises through the gap, the defect's charge goes from 0 to −1. (0/−1) lies 1.49 eV above the valence-band top and 1.19 eV below the conduction-band bottom: its hole traps itself on a single S (one with 6 Rb neighbours). That comes from the closed shell's own orbital, counted from the band edge, which avoids the self-interaction that spreads such a carrier. This level moves with that edge, so HSE06's shift is no part of its depth.", "At a charge of −1, it has 4 Rb at 2.63 to 2.99 Å and 1 S at 3.08 Å, where S had 1 S at 2.12 Å (of which 1 S is now 3.47 Å away), and lies 1.1 Å off the site. At a charge of 0 the defect has the trapped hole. 72% of its orbital is on one S, with 10% on one F nearby. The S's 6 bonds to Rb, of 3.19 to 3.24 Å, lengthen by between 0.05 and 0.13 Å. The S moves 0.22 Å relative to those neighbours.", "Formation energy, not settled: 1.17 eV with the Fermi level in mid-gap (1.17 eV at the valence-band top and −0.02 eV at the conduction-band bottom), under the conditions of growth that favour the defect most, with chemical potentials, counted from the elements at 0 K, of −4.09 eV for F and −0.47 eV for S, in equilibrium with solid RbF from the Materials Project. Where the energy is below zero, the defect would form until it had moved the Fermi level.", "At a charge of 0 the defect can capture an electron from the conduction-band bottom, which frees 1.19 eV. Its luminescence isn't settled, since its levels aren't, so these numbers are only for information. The atoms then move, by 4.6 amu^½ Å in mass-weighted distance, and give 0.60 eV to phonons, so the emission peaks at 0.58 eV. Of that relaxation, 0.21 eV is the correction for the cell's size, mostly for the ions' polarisation beyond it. The motion and its forces are only those within the cell. By the forces that set off that motion, the phonons' mean energy is 26 meV, and so the Huang–Rhys factor is 23. That makes the band 0.30 eV wide at half its height in the cold, and 0.43 eV at 300 K. The two states' parabolas cross 0.14 eV up, which is the classical barrier to capture without light. Any error in HSE06's gap passes into these energies.", "It didn't settle on every site, so a lower one may have been missed.", "Another form of this crystal is 1 meV per atom lower, so this one may be unstable to a distortion that this supercell can't hold."], "on_the_method": {"known_error": "Twenty donors' levels were 0.15 eV from measured ones on average, but the seven deeper than 0.1 eV were 0.4 off and the worst 1.4; formation energies were 0.5 eV off for Schottky and Frenkel pairs, nearly all in halides, and a like calculation of neutral oxygen vacancies was 0.8 eV off."}}, "run_times": {"this_property": ["Our DFT code, r²SCAN single point, 2 runs (12 atoms): 10 s (36 k-points) and 16 s (175 k-points) on 4 vCPUs (AMD EPYC).", "Our DFT code, r²SCAN single point with band energies (12 atoms, 36 k-points, bands at 45 k-points): 9 s on 16 vCPUs (AMD EPYC).", "Our DFT code, r²SCAN single point with band energies, 2 runs (12 atoms, 36 k-points): 13 s (bands at 13 k-points) and 15 s (bands at 11 k-points) on 4 vCPUs (AMD EPYC).", "Our DFT code, HSE06 single point (12 atoms, 36 k-points): 38 s on 16 vCPUs (AMD EPYC).", "Our DFT code, r²SCAN single point with band energies (12 atoms, 80 k-points, bands at 4 k-points): 12 s on 4 vCPUs (AMD EPYC).", "Our DFT code, r²SCAN DFPT Γ-point phonons, permittivity and Born charges with their ground state (12 atoms, 45 k-points, further k-points of its own for the field's response): 40 s on 16 vCPUs (AMD EPYC).", "pydefect, finite-size charge corrections, 26 runs: 2 to 4 s each on 4 vCPUs, summing to 77 s.", "Its runs, timed or not, include those on the perfect crystal, and any on an element, but not those behind its hull of competing phases."]}}